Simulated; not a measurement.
{"formula": "Cs4IrO4", "space_group": "C2/m", "property": "altermagnetism and spin splitting", "method": {"name": "r²SCAN", "program": "our DFT code", "known_error": "Its classing of a given order agreed with a second analysis for all 137 antiferromagnets in our tests, so it is as sure as the calculated order and structure."}, "notes": ["In the calculated order, spins are opposed in all of the Ir–Ir pairs at 6.21 Å and in none at 6.73 Å. The real crystal's pattern can be another.", "The values leave out spin–orbit coupling.", "The remaining notes are on the crystal's structure and ground state.", "The magnetic orders were compared without spin–orbit coupling, which is strong on Ir, and can change which is lowest.", "r²SCAN can choose the wrong magnetic order, or give one to a crystal that really has none."], "caution": "The crystal's structure or ground state is in some doubt; see the notes after the results.", "structure": {"cell": {"a": 10.432, "b": 6.727, "c": 6.739, "beta": 109.06}, "sites": [["Cs", "4i", 0.1907, 0, 0.5872], ["Cs", "4i", 0.3843, 0, 0.1559], ["Ir", "2a", 0, 0, 0], ["O", "8j", 0.108, 0.2014, 0.1797]], "relaxed_in": "r²SCAN", "starting_structure": "a calculated one from the Materials Project"}, "values": {"is_altermagnet": false, "largest_spin_moment_within_a_sphere_μB": 1.17}, "ground_state": {"method": "r²SCAN", "program": "our DFT code", "energy_above_hull_meV_per_atom": 0, "magnetic_order": "antiferromagnetic"}, "notes_on_the_results": {"notes": ["It isn't an altermagnet, since a translation takes one spin's atoms to the other's, which makes the two spins' bands the same at every k-point. None of the orders that were searched is one.", "The remaining notes are on the crystal's structure and ground state.", "An estimate puts this formula's other structure higher. It rests on a stored DFT result in VASP's r²SCAN, shifted by a fit to the scale of our DFT code's r²SCAN. Only the shift depends on a structure that a learned potential relaxed.", "Without a U, the gap in r²SCAN of a compound with moments on an open d shell can be several times too narrow."]}}